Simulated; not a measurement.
{"formula": "Li2LaPrO2Se2", "space_group": "P4mm", "property": "relaxed structure and formation energy", "method": {"name": "r²SCAN", "program": "our DFT code", "known_error": "On compounds of trivalent lanthanides with 4f in the core in our tests, it missed measured volumes by 1.5% and five formation enthalpies by 0.1 eV per atom on average. Its competing phases and elements may have used any of our builds. Put on one zero, their energies agreed within 0.13 meV per atom in nine of ten, but about one magnetic run in fifty ended in another state."}, "notes": ["A learned potential took the relaxation's first steps, and DFT finished it. No distortion of lower symmetry was looked for, except any that an order of spins or orbitals brings, so the crystal may be unstable against one.", "The hull is built from a list of measured and predicted phases of these elements, in the same method. Most of those were relaxed by a learned potential and then loosely by DFT, which in a few left the potential's cell as it was.", "A label such as Se1 counts that element's sites, in the structure's order.", "Our list of phases has no other structure of this formula, so none was compared.", "Pr is calculated as trivalent, with its 4f electrons held in the core, so their moment and levels are left out. Its PAW file is pslibrary's, regenerated with an added f projector that was set by agreement with VASP.", "Holding 4f in the core leaves false steps in formation energy from one lanthanide to the next. In our tests against measurement, and relative to La₂O₃, the sesquioxides in plain r²SCAN are bound too weakly by 0.4 eV for each Pr, 0.25 for Nd and 0.1 for Sm, and too strongly by up to 0.1 for Tb to Er and 0.2 for Tm. Gd's and Lu's, with 4f in the valence, are 0.15 and 0.2 too weak on that scale. The steps are smaller in alloys. The energy above the hull mostly cancels these steps. A frozen 4f shell overstates the lanthanides' contraction. In our r²SCAN tests against measured cells, insulators' volumes were typically 2% too large with Pr or Nd and 1 to 2% too small with Dy to Tm, against 0.5% too large with Y, La or Lu. Pr's filled 4f level can really lie above the anions' bands, and narrow the gap greatly. Pr₂O₃'s measured optical gap is 3.9 eV (quoted by Boust et al., arXiv:2110.00400), while in our test HSE06 gave 5.3 with Pr's 4f shell frozen.", "The gap in r²SCAN is usually too narrow, unless a real 4f level lies inside it."], "values": {"formation_energy_eV_per_atom": -2.638, "energy_above_hull_meV_per_atom": 0, "band_gap_eV": 3.23, "gap_is_direct": true, "least_direct_gap_eV": 3.23, "density_g_per_cm3": 5.33, "volume_Å3_per_atom": 18.85, "magnetic_order_without_4f_moments": "none", "dimensions_of_bonding": 3, "is_polar": true, "nearest_neighbours_Å": {"La–O": 2.37, "Pr–O": 2.37, "Li–Se": 2.55}, "neighbours": {"Li": "4 Se (2 at 2.55 and 2 at 2.56 Å) [LiSe₄ tetrahedron, angles 105 to 111°]", "La": "4 O at 2.37 Å and 4 Se at 3.40 Å [LaO₄Se₄ square antiprism]", "Pr": "4 O at 2.37 Å and 4 Se at 3.38 Å", "O": "2 Pr at 2.37 Å and 2 La at 2.37 Å", "Se1": "4 Li at 2.56 Å and 4 Pr at 3.38 Å", "Se2": "4 Li at 2.55 Å and 4 La at 3.40 Å"}, "shortest_distances_of_other_pairs_Å": {"Li–Li": 2.88, "La–Pr": 3.76, "Li–Pr": 3.89, "Li–La": 3.91}, "lowest_mixture_of_other_formulas": [{"formula": "LiLaOSe", "space_group": "P4/nmm", "share_of_atoms": 0.5, "formation_energy_eV_per_atom": -2.692, "structure_is_from": "OQMD"}, {"formula": "LiPrOSe", "space_group": "P4/nmm", "share_of_atoms": 0.5, "formation_energy_eV_per_atom": -2.584, "structure_is_from": "Alexandria"}], "energy_above_that_mixture_meV_per_atom": 0}, "structure": {"cell": {"a": 4.075, "c": 9.077}, "sites": [["Li", "2c", 0.5, 0, 0], ["La", "1a", 0, 0, 0.368], ["Pr", "1b", 0.5, 0.5, 0.6344], ["O", "2c", 0.5, 0, 0.5014], ["Se", "1a", 0, 0, 0.8286], ["Se", "1b", 0.5, 0.5, 0.1687]], "relaxed_in": "r²SCAN", "before_relaxation": {"source": "a calculated one from the Open Quantum Materials Database", "space_group": "P4mm", "cell": {"a": 4.073, "c": 8.989}, "sites": [["Li", "2c", 0.5, 0, 0], ["La", "1a", 0, 0, 0.3657], ["Pr", "1b", 0.5, 0.5, 0.6339], ["O", "2c", 0.5, 0, 0.5002], ["Se", "1a", 0, 0, 0.8297], ["Se", "1b", 0.5, 0.5, 0.1697]]}}, "notes_on_the_results": {"notes": ["Through its 4 Se, Li shares edges with 4 Li, 2 La and 2 Pr, and corners with 4 Li (Li–Se–Li 105 to 106°), 4 La and 4 Pr. Through its 4 O and 4 Se, La shares faces with 4 La, edges with 4 Li and 4 Pr, and corners with 8 Li and 4 La. Through its 4 O and 4 Se, Pr shares faces with 4 Pr, edges with 4 Li and 4 La, and corners with 8 Li and 4 Pr.", "The formation energy is relative to bcc Li, double hcp La, double hcp Pr, O₂ molecules and trigonal Se.", "No moments survive from a start with parallel spins.", "The band gap is direct, at Γ."]}, "run_times": {"relaxation_and_ground_state": ["The learned potential PET-OMat, first guess at the structure, which DFT may not use (8 atoms): 14 s on 4 vCPUs (AMD EPYC).", "Our DFT code, r²SCAN single point, 2 runs (8 atoms): 11 s (256 k-points) and 18 s (64 k-points, spin-polarised) on 4 vCPUs (Intel Xeon).", "Our DFT code, r²SCAN relaxation (8 atoms, 64 k-points, 6 steps): 14 s on 4 vCPUs (Intel Xeon).", "Our DFT code, r²SCAN single point with band energies, 2 runs (8 atoms, 64 k-points): 9 s (bands at 3 k-points) and 16 s (bands at 63 k-points) on 4 vCPUs (Intel Xeon).", "Together these used 5.5 vCPU-minutes."]}}